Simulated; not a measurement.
{"formula": "Sr3GeO5", "space_group": "I4cm", "property": "dielectric response", "method": {"name": "r²SCAN perturbation theory, at 0 K", "program": "dft", "known_error": "In our tests against measurements, in r²SCAN, electronic permittivities of main-group and closed-shell compounds were typically 4% too high (65 crystals), and static ones from 20 to 40 were 16% off (20, mostly measured at room temperature)."}, "notes": ["The indices and the reflectance, at normal incidence, hold well below the gap and above the vibrations, and the polarisability is by Clausius and Mossotti's relation. A single permittivity is a mean over directions, and the single index and the reflectance follow from the mean electronic permittivity. The principal indices are listed lowest first, and the birefringence is their spread.", "Tensors have x along a and y in the plane of a and b, and a Born tensor is that of the atom at its site's listed position, with a row for each direction of the field. An element's sites are numbered in the structure's order.", "The listed frequencies are harmonic, at Γ and transverse, with each degenerate set given once. Stability away from Γ wasn't calculated.", "The static permittivity is for a cell that keeps its shape, so it leaves out any part from a piezoelectric strain.", "The remaining notes are on the crystal's structure and ground state.", "The gap in r²SCAN is typically 20 to 30% too narrow, by our tests."], "caution": "Some of these results are doubtful; see the notes after them.", "values": {"static_permittivity": 21.2, "electronic_permittivity": 3.41, "ionic_permittivity": 17.8, "refractive_index": 1.85, "principal_refractive_indices": [1.842, 1.842, 1.859], "birefringence": 0.017, "reflectance_below_the_gap": 0.089, "electronic_polarisability_Å3_per_formula_unit": 14.2, "static_permittivity_tensor": [[18.0, 0, 0], [0, 18.0, 0], [0, 0, 27.5]], "electronic_permittivity_tensor": [[3.39, 0, 0], [0, 3.39, 0], [0, 0, 3.46]], "born_charges_e": [{"site": "Sr1", "mean": 2.48, "tensor": [[2.44, -0.01, 0], [0.01, 2.44, 0], [0, 0, 2.56]]}, {"site": "Sr2", "mean": 2.5, "tensor": [[2.54, -0.03, 0], [-0.03, 2.54, 0], [0, 0, 2.43]]}, {"site": "Ge", "mean": 2.94, "tensor": [[2.78, -0.03, 0], [-0.03, 2.78, 0], [0, 0, 3.26]]}, {"site": "O1", "mean": -2.38, "tensor": [[-2.45, 0.2, 0], [-0.2, -2.45, 0], [0, 0, -2.24]]}, {"site": "O2", "mean": -2.01, "tensor": [[-1.97, -0.23, -0.32], [-0.23, -1.97, -0.32], [-0.32, -0.32, -2.07]]}, {"site": "O3", "mean": -2.01, "tensor": [[-1.95, -0.26, 0.32], [-0.26, -1.95, 0.32], [0.33, 0.33, -2.15]]}], "infrared_active_frequencies_cm-1": [79, 82, 88, 108, 109, 147, 148, 163, 176, 184, 190, 231, 302, 325, 363, 369, 379, 394, 737, 750, 765, 788], "permittivity_that_each_adds": [5.86, 0.08, 0.23, 3.73, 0.05, 2.46, 0.01, 0.06, 1.19, 0.03, 0.93, 0.96, 1.65, 0.01, 0.11, 0.0, 0.0, 0.02, 0.0, 0.22, 0.15, 0.0], "other_optical_frequencies_cm-1": [18, 95, 111, 112, 140, 163, 163, 231, 242, 246, 286, 359, 403, 770, 790], "highest_polar_longitudinal_frequency_cm-1": 825}, "structure": {"cell": {"a": 6.878, "c": 11.27}, "sites": [["Sr", "4a", 0, 0, 0], ["Sr", "8c", 0.1804, 0.6804, 0.2411], ["Ge", "4b", 0.5, 0, 0.4899], ["O", "4a", 0, 0, 0.2303], ["O", "8c", 0.1406, 0.6406, 0.5869], ["O", "8c", 0.1407, 0.6407, 0.8928]], "relaxed_in": "r²SCAN", "starting_structure": "a calculated one from the Materials Project"}, "ground_state": {"method": "r²SCAN", "program": "dft", "energy_above_hull_meV_per_atom": 24, "magnetic_order": "none"}, "notes_on_the_results": {"notes": ["Of the 17.8 that the ions add to the mean permittivity, 5.86 comes from the vibration at 79 cm⁻¹ (kinetic energy 71% Sr and 22% O), 3.73 from that at 108 cm⁻¹ (54% Sr and 37% O) and 2.46 from that at 147 cm⁻¹ (52% Sr, 31% O and 17% Ge). The polar vibrations' mean frequency, weighted by what each adds and taken over inverse squares, is 108 cm⁻¹.", "The lowest optical vibration's kinetic energy is 76% Sr and 24% O, and the highest one's 100% O.", "The lowest frequency is too near zero to tell whether the crystal would distort, since for such a vibration a real one under 20 cm⁻¹ can't be told from an imaginary one.", "The remaining notes are on the crystal's structure and ground state.", "Another structure of this formula, one from the Materials Project in space group P4/ncc, lies 18 meV per atom below the crystal."]}, "run_times": {"this_property": ["r²SCAN DFPT Γ-point phonons, permittivity and Born charges with their ground state (18 atoms, 32 k-points, further k-points of its own for the field's response): 42 s on 16 vCPUs (AMD EPYC)."]}}